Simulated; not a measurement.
{"material": "Ti₃Au on Si(111)", "family": "metallic compounds on silicon and germanium", "design": {"semiconductor": "Si", "face": "(111)", "contact": "Ti3Au"}, "name": "Ti₃Au on Si(111)", "semiconductor": "Si", "semiconductor_face": "(111)", "contact": "Ti3Au", "contact_structure": "relaxed from COD 1510314", "contact_space_group": "Pm-3n", "spin": "none, so any magnetic order is left out", "terminating_element": null, "segregated_element": null, "method": "Periodic cells of alternating semiconductor and contact, each with two interfaces and its own orientation of the contact, which takes the strain. The learned potential PET-MAD chose each cell's endings and arrangement. Our DFT code then relaxed all but the semiconductor's middle in r²SCAN (PAW, 480 eV). A barrier joins r²SCAN's Fermi level to the bulk's HSE06 band edges through the electrostatic potential in that middle, with spin–orbit coupling in the valence edge. It and the interface energy are means of the cell's two interfaces. The interface energy is against the bulk semiconductor and the strained contact, whose strain energy is the learned potential's, at the chemical potentials given, which are in the middle of any range that is left free, and against the pure element for any added atoms. That with no reservoir has each cell at the potentials that favour it least, of those that the two crystals allow. A relaxation has settled once its forces are under 0.12 eV/Å and the next step promises under 0.03 eV, or once they are under 0.35 eV/Å and two steps have gained under 0.03 eV.", "check_against_measurements": {"summary": "This method failed its comparison with measurements on such contacts. Against published barriers of 12 compound contacts on Si and Ge, half of them sputtered nitrides and most with one reading, it was 0.30 eV off (root mean square). The difference between two contacts was 0.36 eV off, which is worse than the 0.26 eV of predicting none, and had the right sign in only 7 of 18 pairs that differ by 0.2 eV or more. Three of the nitrides, including the worst miss, had an amorphous layer at the interface, which the calculation lacks, but it fails without them too. SiGe and interface energies are unchecked. So these values are this method's, and aren't known to be a real contact's.", "properties": {}}, "notes": ["every interface is clean and at 0 K; the search lets the outer 3 to 4 Å of each crystal mix, which for a reactive metal can take up most or all of the contact, as that may be only 11 Å thick", "the search is short and can miss the lowest arrangement, and the barriers have no image lowering or band bending", "the k-mesh is shifted to leave out the zone's centre, so states at a band's very edge aren't sampled; a negative barrier means that the Fermi level lies in the band, and its size is rough", "VASP supplied the band edges' small steps from the k-mesh to the true extrema, and the spin–orbit shift"], "caution": "Some of these results are doubtful; see the notes after them.", "electron_barrier_eV": 0.23, "hole_barrier_eV": 0.89, "hse06_band_gap_eV": 1.12, "interface_energy_J_per_m2": -0.12, "interface_energy_with_no_reservoir_J_per_m2": 0.09, "values_are": "means over the cells", "cells_without_a_result": 0, "barrier_standard_error_eV": 0.1, "barrier_standard_error_is": "from the 0.14 eV by which such a contact's cells usually scatter", "chemical_potentials_against_the_elements_eV": {"Si": 0.0, "Ti": -0.27, "Au": -0.8}, "cells": [{"contact_face": "(111)", "contact_strains_percent": [7.0, 7.0], "area_angstrom2": 51.3, "formula": "Au8Si61Ti29", "electron_barrier_eV": 0.26, "hole_barrier_eV": 0.86, "interface_energy_J_per_m2": -0.18, "depth_of_the_deepest_atom_whose_bonding_differs_from_the_bulks_angstrom": 3.9, "k_mesh": [4, 4, 1], "largest_force_eV_per_angstrom": 0.074, "relaxation_settled": true, "thickest_mixed_layer_angstrom": 2.3, "contact_atoms": 37, "contact_atoms_over_3.6_angstrom_from_the_semiconductors": 17, "structure_from_the_learned_potential": {"lattice_angstrom": [[7.693, 0.0, 0.0], [-3.846, 6.662, 0.0], [-1.664, -0.177, 35.5]], "species": ["Ti", "Ti", "Ti", "Au", "Ti", "Ti", "Ti", "Au", "Ti", "Ti", "Ti", "Si", "Si", "Si", "Si", "Si", "Ti", "Si", "Si", "Ti", "Si", "Si", "Si", "Si", "Si", "Si", "Si", "Si", "Si", "Si", "Si", "Si", "Si", "Si", "Si", "Si", "Si", "Si", "Si", "Si", "Si", "Si", "Si", "Si", "Si", "Si", "Si", "Si", "Si", "Si", "Si", "Si", "Si", "Si", "Si", "Si", "Si", "Si", "Si", "Si", "Si", "Si", "Si", "Si", "Si", "Si", "Si", "Si", "Ti", "Ti", "Si", "Si", "Si", "Ti", "Si", "Si", "Si", "Au", "Ti", "Ti", "Ti", "Au", "Ti", "Ti", "Ti", "Au", "Ti", "Ti", "Ti", "Au", "Ti", "Ti", "Ti", "Au", "Ti", "Ti", "Ti", "Au"], "cartesian_positions_angstrom": [[4.512, 1.827, -15.564], [1.522, 3.375, -15.508], [1.65, 0.026, -15.49], [-1.295, 3.942, -14.752], [0.698, 6.185, -14.259], [-0.271, 1.143, -14.179], [3.462, 4.526, -14.147], [2.555, 1.738, -13.531], [5.294, 2.113, -12.679], [0.689, 3.958, -12.517], [-2.226, 5.494, -12.453], [2.553, 6.249, -12.372], [0.001, 6.65, -11.861], [3.455, 3.689, -11.72], [0.009, 1.707, -11.558], [-1.556, 3.478, -10.726], [2.48, 1.592, -10.442], [-3.502, 6.306, -10.43], [1.684, 4.526, -10.272], [5.626, 0.676, -10.059], [-0.091, 6.668, -8.39], [5.79, 3.309, -8.365], [1.885, 3.384, -8.217], [3.82, 6.576, -8.149], [1.88, 1.132, -7.485], [-0.06, 4.465, -7.455], [5.699, 1.097, -7.466], [3.864, 4.352, -7.434], [1.923, 1.11, -5.104], [0.0, 4.442, -5.104], [5.77, 1.11, -5.104], [3.846, 4.442, -5.104], [3.846, 2.221, -4.318], [1.923, 5.552, -4.318], [0.0, 2.221, -4.318], [-1.923, 5.552, -4.318], [3.846, 2.221, -1.963], [1.923, 5.552, -1.963], [0.0, 2.221, -1.963], [-1.923, 5.552, -1.963], [-1.923, 3.331, -1.178], [-3.846, 6.662, -1.178], [1.923, 3.331, -1.178], [0.0, 6.662, -1.178], [-1.923, 3.331, 1.178], [-3.846, 6.662, 1.178], [1.923, 3.331, 1.178], [0.0, 6.662, 1.178], [0.0, 4.442, 1.963], [1.923, 1.11, 1.963], [3.846, 4.442, 1.963], [5.77, 1.11, 1.963], [0.0, 4.442, 4.318], [1.923, 1.11, 4.318], [3.846, 4.442, 4.318], [5.77, 1.11, 4.318], [1.923, 5.552, 5.104], [3.846, 2.221, 5.104], [-1.923, 5.552, 5.104], [0.0, 2.221, 5.104], [3.765, 2.151, 7.405], [-2.002, 5.476, 7.459], [0.033, 2.278, 7.461], [1.938, 5.548, 7.519], [5.684, 3.194, 8.213], [-0.067, 6.612, 8.255], [1.973, 3.321, 8.358], [0.023, 0.113, 8.342], [-2.333, 5.333, 10.021], [2.039, 6.392, 10.222], [5.968, 2.387, 10.408], [2.911, 3.983, 10.495], [3.352, 0.506, 10.519], [0.919, 1.694, 10.62], [-0.344, 3.981, 11.489], [3.875, 6.238, 12.056], [2.866, 2.097, 12.246], [4.836, 3.733, 12.359], [5.563, 0.967, 12.663], [-1.087, 6.124, 12.742], [1.787, 4.414, 12.801], [0.826, 1.513, 13.708], [-0.958, 3.776, 14.343], [3.824, 5.397, 14.485], [3.874, 2.095, 14.53], [0.895, 6.015, 14.97], [6.661, 1.532, 15.71], [1.793, 3.244, 15.701], [-1.917, 6.546, 15.751], [4.79, 3.779, 16.484], [2.833, 6.005, 17.152], [-0.079, 4.324, 17.145], [3.765, 1.004, 17.203], [0.886, 1.566, 17.853], [2.813, 3.779, 18.539], [-1.987, 5.479, 18.57], [5.726, 2.094, 18.576], [0.932, 5.99, 19.231]]}, "structure_relaxed_in_r2scan": {"lattice_angstrom": [[7.693, 0.0, 0.0], [-3.846, 6.662, 0.0], [-1.615, -0.142, 35.474]], "species": ["Ti", "Ti", "Ti", "Au", "Ti", "Ti", "Ti", "Au", "Ti", "Ti", "Ti", "Si", "Si", "Si", "Si", "Si", "Ti", "Si", "Si", "Ti", "Si", "Si", "Si", "Si", "Si", "Si", "Si", "Si", "Si", "Si", "Si", "Si", "Si", "Si", "Si", "Si", "Si", "Si", "Si", "Si", "Si", "Si", "Si", "Si", "Si", "Si", "Si", "Si", "Si", "Si", "Si", "Si", "Si", "Si", "Si", "Si", "Si", "Si", "Si", "Si", "Si", "Si", "Si", "Si", "Si", "Si", "Si", "Si", "Ti", "Ti", "Si", "Si", "Si", "Ti", "Si", "Si", "Si", "Au", "Ti", "Ti", "Ti", "Au", "Ti", "Ti", "Ti", "Au", "Ti", "Ti", "Ti", "Au", "Ti", "Ti", "Ti", "Au", "Ti", "Ti", "Ti", "Au"], "cartesian_positions_angstrom": [[4.455, 1.798, -15.57], [1.568, 3.342, -15.525], [1.65, 0.042, -15.524], [-1.301, 3.918, -14.748], [0.657, 6.157, -14.269], [-0.314, 1.128, -14.216], [3.454, 4.554, -14.145], [2.541, 1.712, -13.504], [5.287, 2.128, -12.692], [0.643, 3.94, -12.56], [-2.234, 5.547, -12.486], [2.472, 6.284, -12.436], [0.005, 6.621, -11.858], [3.521, 3.698, -11.688], [0.001, 1.666, -11.597], [-1.474, 3.516, -10.771], [2.447, 1.553, -10.494], [-3.673, 6.134, -10.479], [1.77, 4.538, -10.292], [5.63, 0.707, -10.102], [-0.057, 6.668, -8.39], [5.823, 3.304, -8.386], [1.902, 3.389, -8.22], [3.845, 6.598, -8.18], [1.913, 1.131, -7.48], [-0.043, 4.472, -7.454], [5.714, 1.094, -7.454], [3.886, 4.365, -7.448], [1.923, 1.11, -5.104], [0.0, 4.442, -5.104], [5.77, 1.11, -5.104], [3.846, 4.442, -5.104], [3.846, 2.221, -4.318], [1.923, 5.552, -4.318], [0.0, 2.221, -4.318], [-1.923, 5.552, -4.318], [3.846, 2.221, -1.963], [1.923, 5.552, -1.963], [0.0, 2.221, -1.963], [-1.923, 5.552, -1.963], [-1.923, 3.331, -1.178], [-3.846, 6.662, -1.178], [1.923, 3.331, -1.178], [0.0, 6.662, -1.178], [-1.923, 3.331, 1.178], [-3.846, 6.662, 1.178], [1.923, 3.331, 1.178], [0.0, 6.662, 1.178], [0.0, 4.442, 1.963], [1.923, 1.11, 1.963], [3.846, 4.442, 1.963], [5.77, 1.11, 1.963], [0.0, 4.442, 4.318], [1.923, 1.11, 4.318], [3.846, 4.442, 4.318], [5.77, 1.11, 4.318], [1.923, 5.552, 5.104], [3.846, 2.221, 5.104], [-1.923, 5.552, 5.104], [0.0, 2.221, 5.104], [3.756, 2.101, 7.411], [-2.042, 5.433, 7.443], [0.022, 2.225, 7.457], [1.938, 5.51, 7.531], [5.682, 3.16, 8.211], [-0.1, 6.551, 8.264], [1.961, 3.279, 8.36], [-0.002, 0.09, 8.427], [-2.319, 5.324, 10.059], [1.985, 6.426, 10.318], [6.017, 2.423, 10.448], [2.931, 4.018, 10.482], [3.301, 0.545, 10.505], [0.926, 1.71, 10.7], [-0.32, 4.068, 11.457], [3.926, 6.24, 12.089], [2.919, 2.146, 12.249], [4.864, 3.761, 12.403], [5.693, 1.006, 12.755], [-0.976, 6.2, 12.775], [1.799, 4.505, 12.778], [0.873, 1.555, 13.694], [-0.909, 3.858, 14.33], [3.798, 5.388, 14.527], [3.951, 2.084, 14.562], [0.928, 6.027, 15.002], [6.734, 1.572, 15.762], [1.848, 3.197, 15.739], [-1.958, 6.566, 15.794], [4.832, 3.784, 16.489], [2.824, 6.024, 17.156], [-0.018, 4.345, 17.129], [3.796, 0.963, 17.203], [0.927, 1.578, 17.85], [2.9, 3.806, 18.539], [-1.957, 5.441, 18.558], [5.736, 2.15, 18.562], [0.952, 6.01, 19.207]]}}, {"contact_face": "(111)", "contact_strains_percent": [7.0, 7.0], "area_angstrom2": 51.3, "formula": "Au9Si60Ti32", "electron_barrier_eV": 0.2, "hole_barrier_eV": 0.92, "interface_energy_J_per_m2": -0.05, "rough_electron_barriers_at_the_semiconductors_upper_and_lower_faces_from_the_field_in_its_middle_eV": [0.02, 0.38], "depth_of_the_deepest_atom_whose_bonding_differs_from_the_bulks_angstrom": 4.0, "k_mesh": [4, 4, 1], "largest_force_eV_per_angstrom": 0.093, "relaxation_settled": true, "thickest_mixed_layer_angstrom": 2.4, "contact_atoms": 41, "contact_atoms_over_3.6_angstrom_from_the_semiconductors": 22, "structure_from_the_learned_potential": {"lattice_angstrom": [[7.693, 0.0, 0.0], [-3.846, 6.662, 0.0], [-1.091, -2.347, 36.816]], "species": ["Ti", "Ti", "Ti", "Au", "Ti", "Ti", "Ti", "Au", "Ti", "Ti", "Ti", "Si", "Si", "Si", "Si", "Si", "Si", "Si", "Si", "Ti", "Si", "Si", "Si", "Si", "Si", "Si", "Si", "Si", "Si", "Si", "Si", "Si", "Si", "Si", "Si", "Si", "Si", "Si", "Si", "Si", "Si", "Si", "Si", "Si", "Si", "Si", "Si", "Si", "Si", "Si", "Si", "Si", "Si", "Si", "Si", "Si", "Si", "Si", "Si", "Si", "Si", "Si", "Si", "Si", "Si", "Si", "Si", "Si", "Ti", "Ti", "Ti", "Si", "Si", "Ti", "Si", "Si", "Ti", "Au", "Ti", "Ti", "Au", "Ti", "Ti", "Ti", "Au", "Ti", "Ti", "Ti", "Au", "Ti", "Ti", "Ti", "Au", "Ti", "Ti", "Ti", "Au", "Ti", "Ti", "Ti", "Au"], "cartesian_positions_angstrom": [[-2.68, 4.968, -15.616], [2.008, 3.39, -15.599], [5.997, 0.117, -15.578], [-0.811, 2.824, -14.82], [3.994, 2.285, -14.288], [0.196, 5.685, -14.261], [1.154, 0.566, -14.254], [3.059, 5.011, -13.66], [-1.749, 4.601, -12.594], [0.96, 2.795, -12.609], [5.84, 1.047, -12.58], [3.024, 0.74, -12.451], [-3.307, 6.639, -11.908], [3.988, 3.003, -11.824], [0.734, 5.354, -11.816], [-1.479, 2.816, -10.745], [2.129, 3.804, -10.524], [-1.066, 6.21, -10.424], [2.556, 6.425, -10.436], [4.507, 4.801, -10.034], [-1.796, 3.222, -8.35], [-0.118, 6.619, -8.296], [3.792, 6.647, -8.25], [1.944, 3.336, -8.235], [5.685, 1.039, -7.478], [1.874, 1.115, -7.46], [0.016, 4.432, -7.453], [3.898, 4.387, -7.452], [1.923, 1.11, -5.104], [0.0, 4.442, -5.104], [5.77, 1.11, -5.104], [3.846, 4.442, -5.104], [3.846, 2.221, -4.318], [1.923, 5.552, -4.318], [0.0, 2.221, -4.318], [-1.923, 5.552, -4.318], [3.846, 2.221, -1.963], [1.923, 5.552, -1.963], [0.0, 2.221, -1.963], [-1.923, 5.552, -1.963], [-1.923, 3.331, -1.178], [-3.846, 6.662, -1.178], [1.923, 3.331, -1.178], [0.0, 6.662, -1.178], [-1.923, 3.331, 1.178], [-3.846, 6.662, 1.178], [1.923, 3.331, 1.178], [0.0, 6.662, 1.178], [0.0, 4.442, 1.963], [1.923, 1.11, 1.963], [3.846, 4.442, 1.963], [5.77, 1.11, 1.963], [0.0, 4.442, 4.318], [1.923, 1.11, 4.318], [3.846, 4.442, 4.318], [5.77, 1.11, 4.318], [1.923, 5.552, 5.104], [3.846, 2.221, 5.104], [-1.923, 5.552, 5.104], [0.0, 2.221, 5.104], [-1.955, 5.43, 7.424], [3.886, 2.33, 7.453], [1.922, 5.519, 7.455], [-0.013, 2.266, 7.474], [3.79, 0.029, 8.117], [0.013, 0.018, 8.16], [1.899, 3.317, 8.402], [-1.862, 3.284, 8.564], [-1.704, 5.762, 9.934], [3.862, 1.812, 9.981], [1.394, 5.831, 10.082], [-0.138, 0.458, 10.417], [1.858, 3.245, 10.808], [-1.118, 2.72, 11.12], [3.286, 5.247, 11.816], [3.663, 0.176, 11.888], [1.197, 1.258, 12.443], [-1.946, 4.925, 12.431], [3.892, 2.691, 12.665], [0.946, 4.53, 12.75], [5.857, 0.548, 13.539], [-0.918, 3.14, 14.185], [2.919, -0.022, 14.342], [3.786, 4.896, 14.342], [1.924, 2.709, 14.83], [4.823, 2.148, 15.556], [1.018, 5.458, 15.608], [0.028, 0.523, 15.553], [-1.894, 4.913, 16.33], [2.896, 4.373, 17.028], [2.927, 1.055, 17.007], [0.009, 2.696, 16.985], [5.807, 0.49, 17.699], [-2.886, 6.6, 18.38], [4.831, 3.219, 18.408], [0.055, 4.923, 18.414], [1.942, 2.698, 19.11], [-0.928, 2.152, 19.822], [2.927, 5.464, 19.812], [3.855, 0.484, 19.784], [-1.894, 4.934, 20.468]]}, "structure_relaxed_in_r2scan": {"lattice_angstrom": [[7.693, 0.0, 0.0], [-3.846, 6.662, 0.0], [-1.052, -2.31, 36.748]], "species": ["Ti", "Ti", "Ti", "Au", "Ti", "Ti", "Ti", "Au", "Ti", "Ti", "Ti", "Si", "Si", "Si", "Si", "Si", "Si", "Si", "Si", "Ti", "Si", "Si", "Si", "Si", "Si", "Si", "Si", "Si", "Si", "Si", "Si", "Si", "Si", "Si", "Si", "Si", "Si", "Si", "Si", "Si", "Si", "Si", "Si", "Si", "Si", "Si", "Si", "Si", "Si", "Si", "Si", "Si", "Si", "Si", "Si", "Si", "Si", "Si", "Si", "Si", "Si", "Si", "Si", "Si", "Si", "Si", "Si", "Si", "Ti", "Ti", "Ti", "Si", "Si", "Ti", "Si", "Si", "Ti", "Au", "Ti", "Ti", "Au", "Ti", "Ti", "Ti", "Au", "Ti", "Ti", "Ti", "Au", "Ti", "Ti", "Ti", "Au", "Ti", "Ti", "Ti", "Au", "Ti", "Ti", "Ti", "Au"], "cartesian_positions_angstrom": [[-2.76, 4.967, -15.632], [1.961, 3.357, -15.633], [5.955, 0.102, -15.594], [-0.858, 2.818, -14.824], [3.916, 2.231, -14.268], [0.128, 5.713, -14.269], [1.134, 0.567, -14.265], [2.99, 4.971, -13.658], [-1.833, 4.511, -12.708], [0.922, 2.81, -12.661], [5.793, 1.012, -12.63], [2.959, 0.698, -12.418], [-3.348, 6.568, -11.94], [3.941, 2.974, -11.826], [0.617, 5.328, -11.815], [-1.505, 2.815, -10.762], [2.041, 3.736, -10.555], [-1.173, 6.122, -10.399], [2.467, 6.391, -10.467], [4.371, 4.773, -10.048], [-1.785, 3.232, -8.374], [-0.079, 6.64, -8.316], [3.837, 6.689, -8.291], [1.985, 3.371, -8.235], [5.725, 1.057, -7.476], [1.91, 1.144, -7.458], [0.029, 4.449, -7.463], [3.925, 4.448, -7.441], [1.923, 1.11, -5.104], [0.0, 4.442, -5.104], [5.77, 1.11, -5.104], [3.846, 4.442, -5.104], [3.846, 2.221, -4.318], [1.923, 5.552, -4.318], [0.0, 2.221, -4.318], [-1.923, 5.552, -4.318], [3.846, 2.221, -1.963], [1.923, 5.552, -1.963], [0.0, 2.221, -1.963], [-1.923, 5.552, -1.963], [-1.923, 3.331, -1.178], [-3.846, 6.662, -1.178], [1.923, 3.331, -1.178], [0.0, 6.662, -1.178], [-1.923, 3.331, 1.178], [-3.846, 6.662, 1.178], [1.923, 3.331, 1.178], [0.0, 6.662, 1.178], [0.0, 4.442, 1.963], [1.923, 1.11, 1.963], [3.846, 4.442, 1.963], [5.77, 1.11, 1.963], [0.0, 4.442, 4.318], [1.923, 1.11, 4.318], [3.846, 4.442, 4.318], [5.77, 1.11, 4.318], [1.923, 5.552, 5.104], [3.846, 2.221, 5.104], [-1.923, 5.552, 5.104], [0.0, 2.221, 5.104], [-1.953, 5.398, 7.429], [3.9, 2.336, 7.449], [1.919, 5.522, 7.444], [-0.015, 2.254, 7.476], [3.781, 0.033, 8.143], [0.014, 0.003, 8.191], [1.895, 3.318, 8.415], [-1.854, 3.27, 8.614], [-1.689, 5.805, 9.956], [3.828, 1.843, 9.962], [1.448, 5.81, 10.082], [-0.131, 0.432, 10.462], [1.769, 3.214, 10.816], [-1.175, 2.671, 11.202], [3.259, 5.228, 11.859], [3.641, 0.181, 11.86], [1.155, 1.255, 12.493], [-1.985, 4.916, 12.463], [3.858, 2.669, 12.681], [0.91, 4.556, 12.762], [5.861, 0.596, 13.439], [-0.883, 3.212, 14.233], [2.895, 0.017, 14.334], [3.752, 4.894, 14.361], [1.932, 2.729, 14.843], [4.85, 2.147, 15.574], [0.989, 5.512, 15.621], [-0.019, 0.529, 15.542], [-1.898, 4.932, 16.291], [2.872, 4.386, 17.02], [2.919, 1.111, 16.995], [0.047, 2.71, 16.967], [5.808, 0.515, 17.661], [-2.848, 6.6, 18.329], [4.839, 3.276, 18.366], [0.009, 4.944, 18.382], [1.933, 2.722, 19.063], [-0.957, 2.147, 19.76], [2.92, 5.536, 19.749], [3.895, 0.494, 19.736], [-1.899, 4.95, 20.398]]}}], "notes_on_the_results": {"notes": ["at electron barriers under 0.11 eV the Fermi level is inside r²SCAN's own conduction band, whose electrons may hold the barrier up", "in all of its cells the two crystals have mixed, so the interface isn't abrupt: the barrier there is that of the mixed layer found, and not of the contact's own crystal and face, and the interface energy includes the heat of that reaction, as far as this thin cell and short search let it go", "the search could add or remove atoms at the chemical potentials given, as if from a reservoir, and the interface energy includes what that gained; had the two crystals been their only source, with pure elements left over, the same cells would give 0.09 J/m², or less if those elements reacted in turn"]}, "run_times": ["structure search with the learned potential PET-MAD, 2 runs (98 to 101 atoms): 608 to 713 s each on 16 vCPUs (AMD EPYC).", "r²SCAN relaxation in our DFT code, 2 runs (98 to 101 atoms): 95 to 98 s each on 16 vCPUs (AMD EPYC).", "r²SCAN single point in our DFT code (98 atoms): 440 s on 16 vCPUs (Intel Xeon).", "r²SCAN single point in our DFT code (101 atoms): 93 s on 16 vCPUs (AMD EPYC)."]}